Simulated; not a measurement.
{"material": "amorphous As₂₉In₁₇Se₅₄", "family": "selector and phase-change alloys", "design": {"base": "Se", "second": "As", "second_percent": 29, "third": "In", "third_percent": 17, "fourth": null, "fourth_percent": 0}, "nominal_atomic_percent": {"As": 29.0, "In": 17.0, "Se": 54.0}, "method": "One cell of this glass, which learned potentials quenched from the melt and DFT then relaxed. One cell's values scatter about the glass's. The melts were cooled under a load, which was chosen to bring six trial glasses near their measured densities. So fast a quench leaves more disorder than a real glass has, and the composition may really crystallise or unmix. VASP then calculated the cells in r²SCAN+rVV10 at one k-point, without spin. A cell counts as relaxed if no force is over 0.15 eV/Å. A learned potential proposes how the ions follow a strain or a field, and directions in which it slides are pinned. That can leave one cell's modulus a fifth too high. The moduli are Voigt's averages, an upper bound. Neighbours are counted within 0.4 Å of the sum of their covalent radii but not across four-membered rings, and their means are over the atoms. The mean bond length averages each kind of bond's median. The formation energy is from the elements' crystals and molecules, whose runs had their own cutoff and k-meshes, with no correction. The electrons' responses are plain r²SCAN's. The spectrum is of independent electrons on a finer mesh, with the empty bands raised by HSE06's shift. Tauc's line is fitted where α is 100,000 to 400,000 per cm. The index is at 1550 nm, from that spectrum alone. The index leaves out the defects' absorption, below the Tauc gap or under 0.25 eV in r²SCAN. A nearly gapless cell's index can be a fifth from the others'.", "check_against_measurements": {"summary": "Against measurements on chalcogenide films and glasses, this method's mean error, and its root-mean-square error in a change, were: density 3% low and 4% (32 cases, and 1 with no value); Young's modulus 14% low and 20% (32 cases); index 7% high and 11% (18 cases); dielectric constant κ 4% high and 24% (8 cases, and 2 with no value); Tauc gap 22% low and 29% (27 cases). Over amorphous materials of all sorts, they were 1% high and 2% for 50 bond lengths, and 1% high and 13% for 53 coordination numbers. Between like materials the Tauc gap did no better than predicting no change. There were too few cases to judge dielectric constant κ. No formation energy or thermal conductivity was compared.", "properties": {"density": {"bar": "met", "least_change_taken_as_resolved": "10%"}, "Young's modulus": {"bar": "missed, with an error in a change of 20%, against a bar of 13% and 44% for predicting no change", "least_change_taken_as_resolved": "22%"}, "refractive index": {"bar": "missed, with an error in a change of 11%, against a bar of 3.5% and 22% for predicting no change", "least_change_taken_as_resolved": "13%"}, "mean bond length": {"bar": "missed, with an error in a change of 2.7% among films, against a bar of 2% and 22% for predicting no change", "least_change_taken_as_resolved": "4%"}, "mean coordination number": {"bar": "missed, with an error in a change of 13% (15% among films), against a bar of 10% and 69% for predicting no change", "least_change_taken_as_resolved": "17%"}}, "failed": {"Tauc gap, between like materials": "an error in a change of 29%, against a bar of 9% and 24% for predicting no change"}}, "atoms_in_the_cell": {"As": 29, "In": 17, "Se": 54}, "density_g_per_cm3": 4.931, "youngs_modulus_gpa": 20.902, "mean_coordination": 3.0, "mean_bond_length_angstrom": 2.57, "formation_energy_ev_per_atom": -0.253, "bulk_modulus_gpa": 17.581, "shear_modulus_gpa": 8.028, "failures": [], "structure_from_the_learned_potential": {"cubic_cell_side_angstrom": 14.053, "positions_angstrom": {"As": [[6.805, 8.208, 5.281], [7.63, 0.293, 13.271], [13.099, 10.558, 3.603], [9.507, 8.476, 10.087], [10.483, 13.953, 11.417], [2.676, 6.568, 1.514], [4.811, 5.331, 1.205], [6.487, 1.236, 8.368], [7.135, 9.264, 3.037], [5.17, 3.598, 3.017], [4.605, 1.953, 6.897], [7.012, 5.753, 12.581], [1.957, 13.918, 12.112], [3.407, 4.894, 8.121], [13.829, 6.055, 11.461], [0.927, 2.358, 7.722], [9.366, 8.723, 12.683], [12.018, 0.067, 8.253], [6.836, 10.748, 8.878], [5.302, 4.317, 6.601], [10.839, 1.898, 2.297], [6.679, 13.386, 6.735], [3.149, 2.513, 8.819], [7.319, 7.943, 13.781], [4.358, 10.484, 8.495], [3.747, 10.486, 1.354], [11.893, 4.332, 4.879], [8.991, 6.752, 1.179], [1.699, 9.083, 7.053]], "In": [[2.202, 2.969, 0.746], [12.294, 10.773, 10.433], [4.724, 11.808, 12.004], [1.42, 12.797, 7.42], [8.956, 1.542, 5.447], [10.093, 7.368, 4.638], [13.017, 6.205, 7.624], [1.463, 9.643, 11.283], [12.085, 11.117, 13.903], [13.26, 2.639, 12.537], [4.767, 10.938, 5.214], [9.736, 3.596, 12.41], [0.351, 7.234, 4.495], [3.212, 5.678, 11.71], [9.254, 11.247, 5.043], [4.84, 13.924, 1.277], [12.902, 0.724, 5.035]], "Se": [[10.605, 5.595, 6.623], [7.675, 2.107, 11.755], [9.521, 10.924, 13.509], [7.088, 1.146, 1.378], [0.679, 0.958, 13.96], [9.553, 3.498, 3.65], [7.191, 11.606, 3.495], [11.735, 4.05, 14.014], [1.32, 7.177, 10.018], [4.306, 3.819, 13.473], [12.034, 6.144, 3.282], [4.067, 9.508, 10.757], [12.69, 12.549, 6.538], [3.937, 4.822, 4.641], [5.767, 11.291, 0.323], [11.403, 2.067, 10.752], [8.782, 8.998, 6.428], [13.135, 2.312, 2.945], [0.84, 5.074, 1.258], [3.375, 12.387, 2.801], [6.901, 12.293, 10.646], [3.733, 12.768, 8.812], [4.217, 0.446, 12.691], [1.495, 0.977, 5.804], [1.82, 10.968, 5.554], [9.999, 0.137, 13.751], [10.003, 10.723, 9.408], [2.798, 7.587, 5.59], [13.181, 12.209, 1.873], [6.608, 0.572, 4.697], [13.311, 8.616, 6.582], [10.874, 7.214, 13.749], [0.242, 0.543, 9.198], [12.051, 5.677, 9.946], [0.449, 10.88, 9.22], [0.3, 4.871, 5.804], [12.631, 12.96, 11.939], [11.735, 2.078, 6.993], [9.085, 13.06, 6.93], [3.467, 1.87, 2.721], [8.04, 4.611, 0.459], [10.508, 0.015, 3.831], [1.04, 3.965, 11.144], [2.027, 11.727, 13.065], [7.703, 6.215, 4.275], [2.975, 7.654, 13.419], [13.062, 9.16, 12.387], [0.268, 8.882, 2.456], [8.265, 2.648, 7.718], [7.123, 8.521, 9.875], [8.759, 5.588, 10.974], [10.721, 9.796, 3.331], [4.961, 5.477, 9.85], [4.729, 8.886, 2.925]]}}, "structure_relaxed_by_dft": {"cubic_cell_side_angstrom": 14.136, "positions_angstrom": {"As": [[6.794, 8.204, 5.224], [7.722, 0.366, 13.34], [13.134, 10.557, 3.545], [9.566, 8.437, 10.039], [10.601, 14.095, 11.422], [2.755, 6.708, 1.628], [4.895, 5.437, 1.244], [6.473, 1.192, 8.443], [7.108, 9.404, 3.016], [5.364, 3.698, 3.033], [4.616, 1.909, 6.895], [7.103, 5.732, 12.553], [2.017, 14.126, 12.241], [3.457, 4.877, 8.201], [13.916, 6.105, 11.5], [0.994, 2.304, 7.726], [9.472, 8.752, 12.62], [12.113, 0.058, 8.31], [6.831, 10.829, 9.009], [5.401, 4.261, 6.704], [10.864, 1.884, 2.338], [6.68, 13.507, 6.747], [3.201, 2.476, 8.867], [7.343, 8.031, 13.607], [4.338, 10.474, 8.662], [3.709, 10.678, 1.428], [11.871, 4.289, 4.828], [8.921, 6.935, 1.15], [1.595, 9.036, 6.914]], "In": [[2.225, 3.02, 0.926], [12.381, 10.789, 10.44], [4.73, 11.919, 12.164], [1.4, 12.773, 7.443], [9.117, 1.552, 5.646], [10.153, 7.43, 4.729], [13.038, 6.157, 7.538], [1.484, 9.741, 11.334], [12.128, 11.221, 13.901], [13.417, 2.676, 12.661], [4.786, 10.899, 5.41], [9.914, 3.667, 12.508], [0.221, 7.118, 4.34], [3.2, 5.748, 11.806], [9.242, 11.311, 5.147], [4.938, 14.07, 1.35], [12.988, 0.687, 5.048]], "Se": [[10.593, 5.566, 6.627], [7.785, 2.247, 11.897], [9.586, 11.003, 13.35], [7.252, 1.13, 1.404], [0.719, 0.982, 14.131], [9.551, 3.46, 3.682], [7.194, 11.731, 3.593], [11.892, 4.096, 14.126], [1.384, 7.236, 10.12], [4.269, 3.911, 13.647], [11.979, 6.116, 3.229], [4.108, 9.565, 10.98], [12.743, 12.59, 6.605], [4.183, 4.94, 4.697], [5.761, 11.427, 0.411], [11.57, 2.118, 10.821], [8.692, 9.025, 6.485], [13.17, 2.358, 2.981], [0.931, 5.172, 1.544], [3.416, 12.582, 2.882], [6.937, 12.337, 10.804], [3.721, 12.783, 8.862], [4.279, 0.515, 12.83], [1.5, 0.874, 5.81], [1.777, 10.989, 5.51], [10.093, 0.149, 13.765], [10.109, 10.692, 9.325], [2.658, 7.535, 5.435], [13.163, 12.264, 1.856], [6.752, 0.685, 4.757], [13.299, 8.576, 6.464], [10.9, 7.393, 13.927], [0.277, 0.518, 9.207], [12.165, 5.786, 9.94], [0.452, 10.802, 9.166], [0.235, 4.79, 5.747], [12.732, 13.029, 11.909], [11.809, 2.047, 7.019], [9.077, 13.119, 7.051], [3.658, 1.951, 2.825], [8.135, 4.716, 0.422], [10.578, 14.133, 3.901], [1.053, 4.005, 11.189], [2.03, 11.884, 13.112], [7.799, 6.27, 4.227], [2.923, 7.69, 13.566], [13.18, 9.241, 12.453], [0.14, 8.88, 2.341], [8.306, 2.606, 7.934], [7.167, 8.579, 9.979], [8.903, 5.603, 10.989], [10.704, 9.829, 3.433], [4.994, 5.397, 9.986], [4.694, 9.055, 2.997]]}}, "run_times": ["melt and quench on a learned NEP in LAMMPS, and an anneal on PET-MAD-S 1.6, 6 runs (100 atoms): 1,043 to 1,304 s each on 4 vCPUs (AMD EPYC).", "r²SCAN+rVV10 relaxation in VASP, 6 runs (100 atoms): 323 to 2,060 s each on 16 vCPUs (AMD EPYC, Intel Xeon).", "r²SCAN response to a field in VASP, 3 runs (100 atoms): 1,133 to 4,240 s each on 16 vCPUs (AMD EPYC, Intel Xeon).", "r²SCAN+rVV10 force constants in VASP, 3 runs (100 atoms): 415 to 571 s each on 16 vCPUs (AMD EPYC, Intel Xeon).", "r²SCAN+rVV10 elastic constants in VASP, 6 runs (100 atoms): 653 to 1,038 s each on 16 vCPUs (AMD EPYC, Intel Xeon).", "HSE06 levels in VASP, 4 runs (100 atoms): 228 to 332 s each on 16 vCPUs (AMD EPYC, Intel Xeon).", "r²SCAN optical spectrum in VASP, 4 runs (100 atoms): 419 to 739 s each on 16 vCPUs (AMD EPYC, Intel Xeon).", "r²SCAN response to a field in VASP, with no result: 83 s on 16 vCPUs (Intel Xeon)."]}